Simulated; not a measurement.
{"fragment": "AlHCl", "formula": "AlHCl", "face": "Ir(111)", "about": "Part of a network of reactions for the thermal atomic layer deposition of Ir on itself. The slab was cut from the crystal at rev-vdW-DF2's lattice (a = 3.859 Å), and is 11.1 Å thick, with its lowest 67% of atoms held. In rev-vdW-DF2's tests of this slab with Cl, CO and an adatom, a finer k-mesh than the energies' moved an energy of adsorption by up to 0.02 eV (1.0%), a wider cell (where the site was the same) by 0.05 eV (2.3%), and more held layers by 0.06 eV (2.9%), where the percentages are of those energies' mean size.", "method": "Plane-wave PAW DFT. rev-vdW-DF2 made the structures and vibrations, from starts that learned potentials proposed, and r²SCAN+rVV10, optB88-vdW and RPBE are single points on those structures. optB88-vdW is close kin to rev-vdW-DF2, so their agreement shows little, and RPBE has no dispersion, so it binds large fragments too weakly. A star marks what is adsorbed. Each fragment is alone in its cell on a clean face, where a film that grows is crowded and rough. Energies are electronic, with no zero-point energy unless they say so. The slab is Ir96, with its lowest 64 atoms held, in a cell of 1.03 nm² by 27.5 Å, with a dipole correction. Its k-mesh is 2×2 shifted for structures and 3×3 shifted for energies, which are extrapolated from a Gaussian smearing of 0.2 eV. Each energy had a search for lower electronic states. rev-vdW-DF2's also tested for a magnet, and the other methods have spin only where it found one. Free molecules and solids were relaxed in rev-vdW-DF2 too, in cells and meshes of their own, and each method has one cutoff for them and the slab. Atoms count as bonded within 1.22 times the sum of their covalent radii plus 0.1 Å, and hollows of different stacking aren't told apart. Wavenumbers are with the slab held still, so by the reduced mass the stretch of a bond to one of its atoms is too low, by up to about half where that atom is much the lighter.", "search": "The learned potential PET-MAD relaxed 40 starts, which were made by docking it at random sites. It then tried 16 changes to the lowest. Another learned potential relaxed 96 more starts. DFT relaxed 3 of the proposed structures.", "known_errors": ["Against 9 binding energies of H, O and small molecules on Ru, Rh and Ir, derived from measurements, the mean absolute error was 0.33 eV (29% of the mean size) in rev-vdW-DF2, 0.49 (43%) in r²SCAN+rVV10, 0.33 (29%) in optB88-vdW and 0.29 (25%) in RPBE. In rev-vdW-DF2, all of them were too strong. RPBE's error is mostly that of NH₃ and two alkanes, which it binds too weakly or not at all. In rev-vdW-DF2, 7 differences between them of over 0.2 eV (0.61 on average) were 25% off, and 100% had the right sign. So rev-vdW-DF2 missed our pass mark (0.2 eV and 25%, with differences under 50% off and 85% right in sign). Trends between faces are barely tested. No measured case had a halogen, a precursor or a large ligand, or was on Mo or a compound.", "In all 26 whole reactions that were checked against tabulated enthalpies (of metal halides, carbonyls and RuO₄), all four methods put the way from the gaseous precursor to the film too far uphill, by a mean 1.6 to 1.9 eV a molecule (47% to 57% of the mean size). Their spread doesn't show this error, and how it's shared among the steps is unknown.", "A random 75 early fragments were searched again, about three times as hard and from another seed. In rev-vdW-DF2 that found a state over 0.1 eV lower (3% of a mean formation energy) in 6 of them, by at most 0.8 eV. The larger ones among them had had about 50 to 65 starts on PET-MAD, where later ones have 112."], "first_starts_that_became_something_else_on_PET-MAD": {"AlCl* + H*": 32}, "formation_energy_eV": {"reaction": "Al(solid) + HCl(g) → AlHCl*", "rev-vdW-DF2": -3.75, "r²SCAN+rVV10": -4.15, "optB88-vdW": -3.85, "RPBE": -3.23, "range": "0.92 eV, 25% of their mean size (0.40 eV without RPBE)", "signs": "agree"}, "in_rev-vdW-DF2": {"bonded": "Al to 3 Ir; H to 1 Ir", "bonds_to_the_slab_Å": {"Al1–Ir(s)": [2.47, 2.48, 2.52], "H3–Ir(s)": [1.62]}, "own_bonds_Å": {"Al1–Cl2": 2.09}, "bader_charge_e": 1.18, "bader_charges_e": {"Al1": 2.12, "Cl2": -0.79, "H3": -0.15}, "work_function_eV": {"clean": 5.75, "with_it": 5.87}, "d_band_centre_of_the_bonded_atoms_when_clean_eV": -2.13, "largest_move_of_a_slab_atom_Å": 0.16, "wavenumbers_cm-1": "51 55 173 180 211 393 572 587 2021", "poses_and_their_eV_above_it_on_the_structures_mesh": [["Al to 3 Ir; H to 1 Ir", 0.0], ["Al to 3 Ir; Cl to 1 Ir", 1.05]], "structure_Å": "Al1 0.00 0.00 1.94; Cl2 0.00 -0.06 4.03; H3 -0.01 2.10 1.73; Ir(s) 1.42 -0.70 0.04; Ir(s) -0.01 1.76 0.14; Ir(s) -1.43 -0.69 0.04"}, "notes_on_the_results": {"doubts": ["It is 1.05 eV higher in rev-vdW-DF2 in the lowest pose found with no bond past the usual limit."]}, "run_times": ["a search for a fragment's poses with the learned potential PET-MAD (99 atoms): 253 s on 16 vCPUs (AMD EPYC).", "relaxations with a learned potential, and not DFT (99 atoms): 21 s on one shared H100.", "rev-vdW-DF2 relaxation of a slab, 4 runs (96 to 99 atoms): 58 to 330 s each on 16 vCPUs (AMD EPYC, Intel Xeon).", "rev-vdW-DF2 single point on a slab, with a search for lower electronic states, 3 runs (96 to 99 atoms): 30 to 1,080 s each on 16 vCPUs (AMD EPYC).", "r²SCAN+rVV10 single point on a slab, with a search for lower electronic states, 2 runs (96 to 99 atoms): 206 to 325 s each on 16 vCPUs (AMD EPYC).", "optB88-vdW single point on a slab, with a search for lower electronic states, 2 runs (96 to 99 atoms): 52 to 291 s each on 16 vCPUs (AMD EPYC, Intel Xeon).", "RPBE single point on a slab, with a search for lower electronic states, 2 runs (96 to 99 atoms): 39 to 182 s each on 16 vCPUs (AMD EPYC, Intel Xeon).", "rev-vdW-DF2 force constants of an adsorbate by finite differences in the DFT code (99 atoms): 503 s on 16 vCPUs (AMD EPYC)."]}